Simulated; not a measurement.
{"formula": "GdTa6Cl18", "space_group": "R-3", "property": "refractive index and optical absorption", "method": {"name": "r²SCAN+rVV10 by independent particles, moved to HSE06's gap, without excitons, local fields, phonons or spin–orbit coupling", "program": "dft", "known_error": "We have no test on magnets, and in our tests on 54 other crystals with direct gaps over 1.2 eV, it missed the refractive index measured below the gap by 3% on average."}, "notes": ["In a magnet one shift for all transitions is crude, and those within an ion's own shell, which colour many such crystals, are missing. r²SCAN+rVV10 misplaces the f levels of Gd, so the transitions from or to them are unreliable.", "The onsets share the error of HSE06's gap. We have no test on such crystals, and in our tests on other compounds of early transition metals HSE06 was usually wider than the measured gap, mostly an edge of absorption, by 0.4 to 1.0 eV.", "Coordinates of k are in the reciprocal axes of the conventional cell.", "The remaining notes are on the crystal's structure and ground state.", "r²SCAN+rVV10 can choose the wrong magnetic order, or give one to a crystal that really has none."], "caution": "The crystal's structure or ground state is in some doubt; see the notes after the results.", "values": {"refractive_index_at_long_wavelengths": 2.32, "electronic_permittivity": 5.39, "refractive_index_at_589_nm": 1.74, "refractive_index_at_589_nm_by_polarisation": {"across c": 1.71, "along c": 1.8}, "birefringence_at_long_wavelengths": 0.001, "birefringence_at_589_nm": 0.097, "abbe_number": null, "onset_of_direct_absorption_at_1_per_μm_eV": 1.84, "onset_above_band_gap_eV": 1.21, "onset_of_direct_absorption_at_10_per_μm_eV": 1.87, "direct_absorption_at_589_nm_per_μm": 1.3, "efficiency_of_an_ideal_solar_cell_0.5_μm_thick_by_direct_absorption_percent": 3.4}, "structure": {"cell": {"a": 9.24, "c": 25.341}, "sites": [["Gd", "3a", 0, 0, 0], ["Ta", "18f", 0.0391, 0.1977, 0.5468], ["Cl", "18f", 0.033, 0.2515, 0.9393], ["Cl", "18f", 0.0569, 0.2472, 0.1672], ["Cl", "18f", 0.0457, 0.2324, 0.39]], "relaxed_in": "r²SCAN+rVV10", "starting_structure": "a guess, made by putting other elements into another crystal's structure, and relaxing or resizing it with learned potentials"}, "ground_state": {"method": "r²SCAN+rVV10", "program": "dft", "energy_above_hull_meV_per_atom": 0, "magnetic_order": "ferromagnetic", "kind_of_order_is_decided_in_this_method": false}, "notes_on_the_results": {"notes": ["Every transition is moved up by 0.42 eV, which makes the least direct gap 1.84 eV, as in HSE06. The band gap in HSE06 is 0.63 eV, and without a phonon or the flip of a spin nothing is absorbed between the two.", "The transition across r²SCAN+rVV10's least direct gap, at the zone-boundary point k = (0, 0, 1.5), is weak: its Kane energy 2|p|²/m is 0.40 eV, as a mean over polarisations (0.00 across c and 1.2 along c). The first transition at that point whose mean Kane energy is 1 eV or more lies 1.66 eV higher. But absorption is strong just above that gap, so the transition across the least direct gap doesn't describe the edge.", "Up to 9 eV, the mean ε₂, smoothed by 0.1 eV, has peaks of 5.6 at 1.9 eV, 9.8 at 3.7 eV, 10 at 5.7 eV and 4.3 at 7.2 eV.", "Light of 589 nm lies above the direct gap, so the index there is the real part of a complex one, which we haven't tested and which can change fast with the wavelength. The mean index doesn't rise from 656 nm to 486, where it is 3.77 and 2.22, so it has no Abbe number.", "Sunlight (AM1.5G) offers 61.4 mA/cm² above the band gap of 0.63 eV, of which a film 500 nm thick on a mirror, with no reflection at its front, absorbs 11.6 by direct transitions. With only the radiative loss of a perfect absorber with that gap, a film's efficiency would be 3.4%.", "The remaining notes are on the crystal's structure and ground state.", "The magnetic order is undecided, since the lowest states are too close to rank with confidence. The spins lie 9.2 Å or more apart and hardly couple, so they would be paramagnetic at all but the lowest temperatures.", "In r²SCAN+rVV10, a gap as narrow as this crystal's is often half the real one, or less."]}, "run_times": {"this_property": ["HSE06 single point with band energies (25 atoms, 16 k-points, bands at 3 k-points, spin-polarised): 3.0 min on 16 vCPUs (Intel Xeon).", "HSE06 single point with band energies (25 atoms, 16 k-points, bands at 3 k-points, spin-polarised): 2.0 min on 32 vCPUs (Intel Xeon).", "PBEsol+U single point, 2 runs (25 atoms, 9 k-points, spin-polarised): 22 s each on 4 vCPUs (Intel Xeon).", "PBEsol+U search for the lowest filling of the orbitals (25 atoms, 9 k-points, spin-polarised, light settings): 69 s on 4 vCPUs (Intel Xeon).", "r²SCAN+rVV10 single point with independent-particle optics (25 atoms, 4×4×4 k-mesh, 271 bands, k·p interpolation between the k-points, spin-polarised): 1.8 min on 16 vCPUs (Intel Xeon).", "r²SCAN+rVV10 single point with independent-particle optics (25 atoms, 4×4×4 k-mesh, 1 k-point for the optics, 79 empty bands, spin-polarised): 1.9 min on 16 vCPUs (Intel Xeon).", "Together these used 2.9 vCPU-hours."]}}